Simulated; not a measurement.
{"material": "GaN with Zn on 8.33% of the cation sites and Zr on 8.33% of the cation sites, as a (0001) film at 0% biaxial strain", "series": ["GaN with 4 X on cation sites and 4 Zr on cation sites, in a cell of 48 formula units, as a film at 0% strain: the element X changes", "GaN with 4 Zn on cation sites and 4 X on cation sites, in a cell of 48 formula units, as a film at 0% strain: the element X changes", "GaN with n Zn on cation sites and n Zr on cation sites, in a cell of 48 formula units, as a film at 0% strain: the number n changes", "GaN with 4 Zn on cation sites and 4 Zr on cation sites, in a cell of 48 formula units, as a film: the strain changes"], "method": "Plane-wave PAW DFT in our DFT code, with static nuclei, in a neutral periodic cell of 48 formula units, Ga40Zn4Zr4N48. Structures were searched with the learned potential PET-MAD, which also proposed the steps, and relaxed on r²SCAN+rVV10's forces at the k-point (¼, ¼, ¼). Values in r²SCAN, PBEsol and LDA are each relaxed again in that functional, on its own lattice, and HSE06's are single points on the r²SCAN+rVV10 structures. Energies, gaps and charges are taken on four k-points that include Γ, after a search for lower electronic states, which also tries spin in the main method, and in the others if the gap is narrow. A gap is between the last filled and the first empty level there, a defect's included. The smooth cutoff is centred at 570 eV, or 510 eV in HSE06. The film is a bulk cell with no surfaces, whose plane is held at this strain from the same composition's stress-free wurtzite phase (positive is tensile). Its height is free. The cations are in one fixed quasi-random arrangement. Coordinations are Hoppe's effective ones, with their weighted bond lengths. The layered structure is the wurtzite's own cell, relaxed with each column's mean buckling held at zero, so it needn't be a minimum. Two cells' levels are lined up by the mean electrostatic potential at their N atoms. There is no vibrational, surface or interface energy.", "known_errors": ["The checks against measurements give mean differences, for r²SCAN+rVV10 unless another method is named. Our marks were set beforehand. A value's is in brackets, and changes between compositions or stresses have to be within 50% of their size, with 80% going the right way.", "The lattice constant a, against AlScN and GaScN films: 0.8% off on 13 values (mark 1%); the changes are 31% off; 9 of 9 go the right way. This met our marks.", "The ratio c/a, against AlScN, AlBN, GaScN and ZnMgO films: 0.9% off on 20 values (mark 1.5%); the changes are 33% off; 12 of 12 go the right way. This met our marks.", "The HSE06 gap, against AlScN, AlBN, AlYN and ZnMgO films: 12% off on 13 values (mark 10%); the changes are 39% off; 7 of 8 go the right way. This missed our marks.", "The dopant's share past which rock salt is lower than wurtzite, against where it first appears in films: 33% off on 4 values (mark 25%). This missed our marks. It's 49% against 35 to 40% in AlScN, 37% against 58% in ZnMgO, and 19% against 30% in AlCrN.", "Other dopants weren't checked, nor the effects of vacancies or strain.", "VASP's r²SCAN+rVV10 differs by 1% on 7 energies (of 339 meV per formula unit on average).", "In undoped crystals, on 33 energies (of 350 meV per formula unit on average), the differences from the RPA are 3% for r²SCAN+rVV10, 5% for r²SCAN, 9% for PBEsol, 6% for LDA and 4% for HSE06.", "A doped cell's stress-free phases are searched twice, the second time harder. So a lower form may remain.", "Another quasi-random arrangement of the dopants changed 36 energies between phases by 5% on average, and 27 meV per formula unit at most."], "energy_over_the_wurtzite_phase_meV_per_formula_unit": {"layered hexagonal (held flat)": {"r²SCAN+rVV10": 446.3, "r²SCAN": 441.3, "PBEsol": 423.1, "LDA": 444.8, "HSE06": 447.4, "methods_agree_on_the_sign": "yes"}}, "lowest_of_these": {"r²SCAN+rVV10": "wurtzite", "r²SCAN": "wurtzite", "PBEsol": "wurtzite", "LDA": "wurtzite", "HSE06": "wurtzite"}, "changes": {"from": "GaN with Zn on 8.33% of the cation sites and Zr on 8.33% of the cation sites, stress-free", "the layered hexagonal (held flat) phase's energy over the wurtzite phase's, in meV per formula unit": {"r²SCAN+rVV10": 84.7, "r²SCAN": 73.6, "PBEsol": 81.5, "LDA": 89.7, "HSE06": 86.2, "methods_agree_on_the_sign": "yes"}, "the wurtzite phase's gap, in eV": {"r²SCAN+rVV10": 0.0, "r²SCAN": 0.0, "PBEsol": 0.0, "LDA": 0.0, "HSE06": 0.0, "methods_agree_on_the_sign": "too close to tell"}, "the wurtzite phase's last filled and first empty levels, in eV": {"HSE06": [0.0, 0.0]}}, "phases": {"wurtzite": {"search": "PET-MAD relaxed 17 starts, of which 17 kept this phase, and r²SCAN+rVV10 refined 1.", "r²SCAN+rVV10": {"a_A": 3.224, "c_A": 5.194, "c_over_a": 1.611, "mean_u": 0.38, "least_and_most_buckling_of_a_column_A": [0.47, 0.67], "volume_per_cation_site_A3": 23.37, "by_element": {"Ga": {"coordination": 4.0, "bond_A": 1.948, "bader_charge_e": 1.66}, "Zn": {"coordination": 4.0, "bond_A": 2.034, "bader_charge_e": 1.11}, "Zr": {"coordination": 4.0, "bond_A": 2.058, "bader_charge_e": 2.3}, "N": {"coordination": 3.9, "bond_A": 1.963, "bader_charge_e": -1.67}}, "mean_stress_in_the_plane_GPa": 0.0}, "r²SCAN": {"a_A": 3.231, "c_A": 5.205}, "PBEsol": {"a_A": 3.227, "c_A": 5.202}, "LDA": {"a_A": 3.197, "c_A": 5.156}, "gap_eV": {"r²SCAN+rVV10": 2.05, "r²SCAN": 2.06, "PBEsol": 1.61, "LDA": 1.8, "HSE06": 2.92}}, "layered hexagonal (held flat)": {"r²SCAN+rVV10": {"a_A": 3.224, "c_A": 5.019, "c_over_a": 1.557, "mean_u": 0.5, "least_and_most_buckling_of_a_column_A": [0.0, 0.0], "volume_per_cation_site_A3": 22.58, "by_element": {"Ga": {"coordination": 3.1, "bond_A": 1.859, "bader_charge_e": 1.69}, "Zn": {"coordination": 3.0, "bond_A": 1.915, "bader_charge_e": 1.11}, "Zr": {"coordination": 3.9, "bond_A": 2.031, "bader_charge_e": 2.32}, "N": {"coordination": 3.1, "bond_A": 1.875, "bader_charge_e": -1.7}}, "mean_stress_in_the_plane_GPa": -17.2}, "r²SCAN": {"a_A": 3.231, "c_A": 5.069}, "PBEsol": {"a_A": 3.227, "c_A": 5.03}, "LDA": {"a_A": 3.197, "c_A": 4.975}, "gap_eV": {"r²SCAN+rVV10": 1.94, "r²SCAN": 1.91, "PBEsol": 1.48, "LDA": 1.72, "HSE06": 2.75}, "last_filled_and_first_empty_levels'_shifts_from_the_wurtzite_phase_eV": {"HSE06": [0.32, 0.16]}}}, "r²SCAN+rVV10_structure_of_the_wurtzite_phase": {"cell_A": [[9.671, 0.0, 0.0], [0.0, 11.167, 0.0], [0.0, 0.0, 10.387]], "fractional_positions": {"Ga": "0.9987 0.9995 0.9980; 0.1665 0.2469 0.9986; 0.0022 0.1619 0.2514; 0.1658 0.4086 0.2502; 0.0003 0.9988 0.5020; 0.1658 0.2436 0.5026; 0.0001 0.1655 0.7499; 0.1653 0.4134 0.7522; 0.0041 0.5021 0.9949; 0.1615 0.7549 0.9933; 0.0013 0.6721 0.2542; 0.1643 0.9246 0.2527; 0.9980 0.5007 0.5068; 0.1633 0.7583 0.5049; 0.0012 0.6682 0.7486; 0.1674 0.9190 0.7494; 0.3340 0.0002 0.9977; 0.5014 0.2476 0.9980; 0.3324 0.1663 0.2512; 0.4998 0.4040 0.2501; 0.5019 0.2420 0.5033; 0.3347 0.1642 0.7498; 0.3337 0.4940 0.9961; 0.4996 0.7558 0.9886; 0.5001 0.9291 0.2540; 0.5007 0.7591 0.5083; 0.4985 0.9195 0.7499; 0.8318 0.2444 0.9936; 0.6655 0.1596 0.2513; 0.6677 0.9986 0.5019; 0.8335 0.2453 0.5054; 0.6645 0.1655 0.7507; 0.8331 0.4161 0.7530; 0.6622 0.4985 0.9897; 0.8370 0.7538 0.9932; 0.8352 0.9234 0.2516; 0.6708 0.4981 0.5105; 0.8362 0.7529 0.5062; 0.6670 0.6682 0.7495; 0.8338 0.9184 0.7513", "Zn": "0.3327 0.0019 0.5023; 0.5005 0.4119 0.7520; 0.3319 0.6694 0.7569; 0.6668 0.9998 0.9989", "Zr": "0.3275 0.6700 0.2303; 0.3347 0.4987 0.5021; 0.8367 0.4121 0.2445; 0.6685 0.6734 0.2482", "N": "0.9996 0.0017 0.1872; 0.1636 0.2472 0.1878; 0.9985 0.1653 0.4393; 0.1559 0.4121 0.4381; 0.9993 0.0015 0.6889; 0.1658 0.2485 0.6901; 0.0002 0.1660 0.9382; 0.1657 0.4140 0.9408; 0.0107 0.5068 0.1865; 0.1531 0.7609 0.1851; 0.9995 0.6652 0.4410; 0.1598 0.9167 0.4364; 0.9998 0.4995 0.6930; 0.1612 0.7541 0.6896; 0.0002 0.6659 0.9373; 0.1656 0.9189 0.9391; 0.3315 0.0019 0.1884; 0.5021 0.2433 0.1885; 0.3327 0.1751 0.4356; 0.5137 0.4112 0.4378; 0.3319 0.9999 0.6950; 0.4998 0.2424 0.6870; 0.3328 0.1674 0.9402; 0.4983 0.4147 0.9467; 0.3336 0.4865 0.1949; 0.5011 0.7646 0.1829; 0.3333 0.6767 0.4338; 0.5063 0.9164 0.4382; 0.3258 0.4980 0.6930; 0.5045 0.7526 0.6921; 0.3304 0.6647 0.9639; 0.4942 0.9167 0.9361; 0.6686 0.9986 0.1942; 0.8340 0.2390 0.1856; 0.6699 0.1651 0.4395; 0.8348 0.4151 0.4436; 0.6687 0.9997 0.6892; 0.8338 0.2506 0.6917; 0.6661 0.1717 0.9360; 0.8351 0.4169 0.9461; 0.6583 0.4976 0.1848; 0.8432 0.7563 0.1854; 0.6677 0.6656 0.4463; 0.8346 0.9154 0.4399; 0.6730 0.5027 0.6938; 0.8344 0.7508 0.6915; 0.6675 0.6675 0.9429; 0.8395 0.9149 0.9365"}}, "run_times": ["one phase's search with PET-MAD, and its r²SCAN+rVV10 relaxations in our DFT code (96 atoms): 164 s on 4 vCPUs (AMD EPYC).", "one phase's search with PET-MAD, and its r²SCAN+rVV10 relaxations in our DFT code (96 atoms): 124 s on 8 vCPUs (AMD EPYC).", "one phase's r²SCAN+rVV10 relaxations in our DFT code as a clamped film, with starts and steps from PET-MAD (96 atoms): 116 s on 8 vCPUs (Intel Xeon).", "one route's r²SCAN+rVV10 relaxations and elastic bands in our DFT code, with starts and steps from PET-MAD (96 atoms): 948 s on 8 vCPUs (AMD EPYC 9755).", "r²SCAN+rVV10 single points in our DFT code, with a search for lower electronic states and Bader charges (96 atoms): 605 s on 8 vCPUs (AMD EPYC 9755).", "the phases, bands and saddle relaxed again in r²SCAN, in our DFT code, with steps from PET-MAD (96 atoms): 610 s on 8 vCPUs (AMD EPYC 9755).", "r²SCAN single points in our DFT code, with a search for lower electronic states (96 atoms): 269 s on 8 vCPUs (AMD EPYC 9755).", "the phases, bands and saddle relaxed again in PBEsol, in our DFT code, with steps from PET-MAD (96 atoms): 350 s on 8 vCPUs (AMD EPYC 9755).", "PBEsol single points in our DFT code, with a search for lower electronic states (96 atoms): 66 s on 8 vCPUs (AMD EPYC 9755).", "the phases, bands and saddle relaxed again in LDA, in our DFT code, with steps from PET-MAD (96 atoms): 437 s on 8 vCPUs (AMD EPYC 9755).", "LDA single points in our DFT code, with a search for lower electronic states (96 atoms): 58 s on 8 vCPUs (AMD EPYC 9755).", "HSE06 single points in our DFT code, with a search for lower electronic states (96 atoms): 31 s on one H100."]}